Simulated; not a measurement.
{"formula": "LaY2Sn", "space_group": "P4/mmm", "property": "plasma frequency and Fermi velocity", "method": {"name": "r²SCAN", "program": "The DFT code and BoltzTraP2 26.3.1", "known_error": "In our tests on 28 metals, its plasma frequencies missed the measured ones by 13% in the median and were mostly too high, most of all in the magnets Fe and FeSn, at 1.7 and 2.6 times the measured."}, "notes": ["BoltzTraP2 interpolated the bands from 168 irreducible k-points. The sums over the Fermi surface are at 300 K, without spin–orbit coupling. The plasma frequency is Drude's, unscreened. All electrons are taken to have one mean free path λ, which isn't calculated. Correlations that make electrons heavier are left out.", "These are the figures of the magnetic order that is given, and can change much with that order."], "caution": "The crystal's structure or ground state is in some doubt; see the notes after the results.", "structure": {"cell": {"a": 4.982, "c": 4.809}, "sites": [["La", "1a", 0, 0, 0], ["Y", "2e", 0, 0.5, 0.5], ["Sn", "1c", 0.5, 0.5, 0]], "relaxed_in": "r²SCAN", "starting_structure": "a calculated one from the Alexandria database"}, "values": {"plasma_frequency_eV": 3.56, "rms_fermi_velocity_1e5_m_per_s": 4.01, "resistivity_times_mean_free_path_1e-16_ohm_m2": 16.1, "lowest_plasma_frequency_eV": 3.49, "highest_plasma_frequency_eV": 3.69, "resistivity_times_mean_free_path_along_best_axis_1e-16_ohm_m2": 15.1, "resistivity_times_mean_free_path_along_worst_axis_1e-16_ohm_m2": 16.6, "spin_polarisation_of_current_percent": 0}, "ground_state": {"method": "r²SCAN", "program": "dft", "energy_above_hull_meV_per_atom": 114, "magnetic_order": "ferromagnetic"}, "notes_on_the_results": {"notes": ["The plasma frequency is 3.49 eV in the ab plane and 3.69 along c, with a root mean square of 3.56.", "The resistivity times λ is 16.6 × 10⁻¹⁶ Ω m² in the ab plane and 15.1 along c, with a harmonic mean of 16.1.", "The mean plasma frequency is 2.52 eV for the majority spin and 2.51 eV for the minority spin, which add in squares. In these sums the two spins have 0.42 and 0.48 states per eV and atom, with root-mean-square velocities of 4.17 and 3.88 × 10⁵ m/s. With one relaxation time, the current's spin polarisation is 0%.", "The remaining notes are on the crystal's structure and ground state.", "DFT often gives a metal weak moments that the real one lacks, so this one's may not be real."]}, "run_times": {"this_property": ["r²SCAN single point with band energies, 3 runs (4 atoms, 1,792 k-points, spin-polarised): from 7 s (bands at 70 k-points) to 31 s (bands at 320 k-points) on 16 vCPUs, summing to 60 s.", "BoltzTraP2, band interpolation and Boltzmann transport, 2 runs (4 atoms, 11 bands): 4 s (70 irreducible k-points) and 4 s (168 irreducible k-points) on 4 vCPUs (AMD EPYC).", "Together these used 17 vCPU-minutes."]}}